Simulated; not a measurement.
{"formula": "K2CuP4O12", "space_group": "Cc", "property": "magnetic ground state among collinear orders", "method": {"name": "r²SCAN+U (U = 3 eV on Cu)", "program": "dft", "known_error": "It can choose the wrong order, or give one to a crystal that really has none, and on three antiferromagnets of divalent Cu in our tests, r²SCAN with a U made the strongest coupling 1.3 to 1.9 times the measured one. Its competing phases and elements may have used one too. Put on one zero, their energies agreed within 0.13 meV per atom in nine of ten, but about one magnetic run in fifty ended in another state."}, "notes": ["The moments are spins alone, and a site's is that within a sphere whose radius is about 0.4 of its atom's shortest bond.", "A label such as O6 counts that element's sites, in the structure's order.", "In our tests on ten oxides and oxychlorides of divalent Cu, the gap in r²SCAN with a U missed measured ones by 0.4 eV on average, and was from 1.0 too narrow to 0.4 too wide."], "caution": "Some of these results are doubtful; see the notes after them.", "values": {"magnetic_order": "ferromagnetic", "kind_of_order_is_decided_in_this_method": false, "net_moment_μB_per_formula_unit": 1.0, "magnetisation_T": 0.045, "site_moments_μB": {"Cu": 0.78, "O6": 0.04, "O8": 0.04, "O11": 0.04, "O12": 0.03}}, "structure": {"cell": {"a": 10.93, "b": 12.225, "c": 7.907, "beta": 100.58}, "sites": [["K", "4a", 0, 0.1283, 0], ["K", "4a", 0.1963, 0.3618, 0.809], ["Cu", "4a", 0.3633, 0.1585, 0.1513], ["P", "4a", 0.0269, 0.1583, 0.4815], ["P", "4a", 0.1836, 0.3139, 0.3245], ["P", "4a", 0.2489, 0.0703, 0.7351], ["P", "4a", 0.4795, 0.0744, 0.5953], ["O", "4a", -0.0036, 0.3527, 0.9519], ["O", "4a", 0.0782, 0.2233, 0.3318], ["O", "4a", 0.0989, 0.4169, 0.2489], ["O", "4a", 0.1455, 0.0876, 0.5654], ["O", "4a", 0.2184, 0.1365, 0.8788], ["O", "4a", 0.2534, 0.2791, 0.1864], ["O", "4a", 0.2528, 0.3433, 0.4964], ["O", "4a", 0.2631, 0.0512, 0.2531], ["O", "4a", 0.37, 0.1233, 0.6816], ["O", "4a", 0.4329, 0.4189, 0.8914], ["O", "4a", 0.4624, 0.046, 0.0659], ["O", "4a", 0.4957, 0.2643, 0.1144]], "relaxed_in": "r²SCAN+U (U = 3 eV on Cu)", "starting_structure": "a calculated one from the Materials Project"}, "ground_state": {"method": "r²SCAN+U", "program": "dft", "energy_above_hull_meV_per_atom": 0}, "notes_on_the_results": {"notes": ["The lowest orders that were compared lie within 1 meV per magnetic atom of each other, so in this method the crystal would order only below about 10 K, if at all, unless other pairs of spins couple more strongly.", "The magnetic order is undecided, since the lowest states are too close to rank with confidence. One of them has opposed spins and no net moment, and the values are for another.", "This is the lowest state found from ten collinear starts. The gap depends on the order: in r²SCAN+U and on the same k-points, another state, with opposed spins and no net moment, has a gap that is 0.06 eV wider.", "The electrons with a U may settle in several states, and this is the lowest that a search found in this cell."]}}